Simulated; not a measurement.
{"fragment": "COOH", "formula": "CHO2", "covered_by": "Br*, 6 in the cell, or 5.3 a nm²", "face": "Mo(110)", "about": "Part of a network of reactions for the thermal atomic layer deposition of Mo on itself. The slab was cut from the crystal at rev-vdW-DF2's lattice (a = 3.149 Å), and is 6.7 Å thick, with its lowest 50% of atoms held. In rev-vdW-DF2's tests of this slab with Cl, CO and an adatom, a finer k-mesh than the energies' moved an energy of adsorption by up to 0.03 eV (1.5%), a wider cell (where the site was the same) by 0.02 eV (0.8%), and more held layers by 0.02 eV (0.9%), where the percentages are of those energies' mean size. ", "method": "Plane-wave PAW DFT in our DFT code. rev-vdW-DF2 made the structures and vibrations, from starts that learned potentials proposed, and r²SCAN+rVV10, optB88-vdW and RPBE are single points on those structures. optB88-vdW is close kin to rev-vdW-DF2, so their agreement shows little. RPBE has no dispersion, so it binds large fragments too weakly, to the slab and to each other. A star marks what is adsorbed. Energies are electronic, with no zero-point energy unless they say so. PET-MAD ran with D3 dispersion. The slab is Mo64, with its lowest 32 atoms held, in a cell of 1.12 nm² by 22.5 Å, with a dipole correction. Its k-mesh is 2×2 shifted for structures and 3×3 for energies, which are extrapolated from a Gaussian smearing of 0.2 eV. Each energy had a search for lower electronic states. rev-vdW-DF2's also tested for a magnet, and the other methods have spin only where it found one. In a bond or a structure the slab's atoms are marked (s) and the layer's (l), and z is from the slab's highest atom under the layer alone. Atoms count as bonded within 1.22 times the sum of their covalent radii plus 0.1 Å, and hollows of different stacking aren't told apart. Wavenumbers are with the slab held still, so by the reduced mass the stretch of a bond to one of its atoms is too low, by up to about half where that atom is much the lighter. The layer is held still too, so the stretch of a heavy atom's bond to one of its light atoms can be several times too low. The layer's copies are spectators, and whatever the equation names is added to them. Every structure has that same count, which stay whole on the slab but are arranged anew, and its energy is taken against the layer alone, as its own search arranged it, which needn't be the lowest way. What is added can squeeze the spectators into the rest of a small cell, which can cost more than on a wide face at this coverage. Only a metal atom that is added, bare or in a complex, may bond to spectators, and not if one of its ligands is their like. Any other bond to one counts as another species, and so as another step. Whether such a layer would form, or last at a process's temperature, isn't tested here.", "the_layer_alone_in_rev-vdW-DF2": {"copies_by_their_bonds": {"Br to 3 Mo": 6}}, "known_errors": ["Against 9 binding energies of H, O and small molecules on Ru, Rh and Ir, derived from measurements, the mean absolute error was 0.33 eV (29% of the mean size) in rev-vdW-DF2, 0.49 (43%) in r²SCAN+rVV10, 0.33 (29%) in optB88-vdW and 0.29 (25%) in RPBE. In rev-vdW-DF2, all of them were too strong. RPBE's error is mostly that of NH₃ and two alkanes, which it binds too weakly or not at all. In rev-vdW-DF2, 7 differences between them of over 0.2 eV (0.61 on average) were 25% off, and 100% had the right sign. So rev-vdW-DF2 missed our pass mark (0.2 eV and 25%, with differences under 50% off and 85% right in sign). Trends between faces are barely tested. No measured case had a halogen, a precursor or a large ligand, or was on Mo or a compound.", "That check is of clean faces. Among spectators only two values were checked, water's binding among O on Ru and CO's barrier to burning among O on Rh (with 0.44 of a layer, against the measured 0.5), and the mean absolute error was 0.18 eV (20% of the mean size) in rev-vdW-DF2, 0.33 (37%) in r²SCAN+rVV10, 0.18 (21%) in optB88-vdW and 0.27 (30%) in RPBE. These are too few for a pass.", "A lower arrangement may exist. A fragment that is no step's reactant has seldom had such a start.", "Of 161 random states and tops on covered faces, a search twice as long from another seed found one lower by over 0.1 eV for 29 (18%), by 1.12 eV at most, and only a higher one for 25. It found one for 1 of the 2 that had none.", "In 14 random cases with no spin in the narrower cells, VASP's r²SCAN+rVV10 gave the saddles' heights over their two ends within 0.008 eV of this program's on average (1.0% of their mean size), and 0.04 eV at worst."], "search": "The learned potential PET-MAD relaxed 72 starts, and then 32 changes to the lowest. Some were set aside, as it broke up (6 starts). Another learned potential relaxed the lowest again. DFT relaxed 5 of the proposed structures.", "reaction": "2 H2O(g) + CH4(g) → COOH* + 3.5 H2(g)", "its_energy_eV": {"covered": {"rev-vdW-DF2": 0.92, "r²SCAN+rVV10": 0.98, "optB88-vdW": 0.88, "RPBE": 2.12, "range": "1.24 eV, 101% of their mean size (0.10 eV without RPBE)", "signs": "agree"}, "clean": {"rev-vdW-DF2": 0.56, "r²SCAN+rVV10": 0.6, "optB88-vdW": 0.51, "RPBE": 1.54}}, "rise_from_the_clean_face_eV": {"rev-vdW-DF2": 0.36, "r²SCAN+rVV10": 0.37, "optB88-vdW": 0.36, "RPBE": 0.58, "range": "0.22 eV, 53% of their mean size (0.01 eV without RPBE)", "signs": "agree"}, "in_rev-vdW-DF2": {"bonded": "O to 3 Mo; C to 3 Mo", "bonded_on_the_clean_face": "O to 3 Mo; C to 3 Mo", "bonds_to_the_slab_Å": {"O1–Mo(s)": [2.16, 2.29, 2.3], "C2–Mo(s)": [2.17, 2.36, 2.36]}, "own_bonds_Å": {"O1–C2": 1.38, "C2–O3": 1.36, "O3–H4": 0.98}, "bader_charge_e": -1.04, "bader_charges_e": {"O1": -1.13, "C2": 0.58, "O3": -1.06, "H4": 0.56}, "work_function_eV": {"the_layer_alone": 4.43, "with_it": 4.43}, "wavenumbers_cm-1": "110 176 249 254 299 385 451 635 911 1118 1227 3593", "to_the_nearest_spectators_Å": ["O1–Br(l) 3.27", "O1–Br(l) 3.27", "H4–Br(l) 3.52"], "structure_Å": "O1 0.00 0.00 1.35; C2 -1.12 0.79 1.50; O3 -1.35 0.95 2.83; H4 -2.16 1.50 2.93; Mo(s) 0.38 1.82 -0.01; Mo(s) 1.32 -0.93 -0.09; Mo(s) -1.59 -0.97 -0.01; Mo(s) -2.34 1.66 -0.06; Br(l) 2.02 2.46 2.11; Br(l) -1.65 -2.72 2.11; Br(l) -4.93 3.49 2.08"}, "run_times": ["a search for a fragment's layers with the learned potential PET-MAD (78 atoms): 1,186 s on 16 vCPUs (AMD EPYC).", "anneals by molecular dynamics, and relaxations with a learned potential, and not DFT (70 atoms): 137 s on one shared H100.", "relaxations with a learned potential, and not DFT, 2 runs (70 to 74 atoms): 1 to 2 s each on one shared H100.", "rev-vdW-DF2 relaxation of a slab in our DFT code, 10 runs (70 to 74 atoms): 35 to 178 s each on 16 vCPUs (AMD EPYC, Intel Xeon).", "rev-vdW-DF2 single point on a slab in our DFT code, with a search for lower electronic states, 3 runs (70 to 74 atoms): 38 to 905 s each on 16 vCPUs (AMD EPYC, Intel Xeon).", "a search for a fragment's poses with the learned potential PET-MAD (68 atoms): 92 s on 16 vCPUs (AMD EPYC).", "a search for a fragment's poses among spectators with the learned potential PET-MAD (74 atoms): 401 s on 16 vCPUs (AMD EPYC).", "r²SCAN+rVV10 single point on a slab in our DFT code, with a search for lower electronic states, 2 runs (70 to 74 atoms): 92 to 200 s each on 16 vCPUs (AMD EPYC).", "optB88-vdW single point on a slab in our DFT code, with a search for lower electronic states, 2 runs (70 to 74 atoms): 28 to 57 s each on 16 vCPUs (AMD EPYC).", "RPBE single point on a slab in our DFT code, with a search for lower electronic states, 2 runs (70 to 74 atoms): 28 to 61 s each on 16 vCPUs (AMD EPYC, Intel Xeon).", "rev-vdW-DF2 force constants of an adsorbate by finite differences in our DFT code (74 atoms): 397 s on 16 vCPUs (AMD EPYC)."]}